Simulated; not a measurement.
{"formula": "Ti3MoIr", "space_group": "Cmcm", "property": "plasma frequency and Fermi velocity", "method": {"name": "r²SCAN", "program": "The DFT code and BoltzTraP2 26.3.1", "known_error": "In our tests on 28 metals, its plasma frequencies missed the measured ones by 13% in the median and were mostly too high, most of all in the magnets Fe and FeSn, at 1.7 and 2.6 times the measured."}, "notes": ["BoltzTraP2 interpolated the bands from 814 irreducible k-points. The sums over the Fermi surface are at 300 K, without spin–orbit coupling. The plasma frequency is Drude's, unscreened. All electrons are taken to have one mean free path λ, which isn't calculated. Correlations that make electrons heavier are left out.", "These are the figures of the magnetic order that is given, and can change much with that order.", "The remaining notes are on the crystal's structure and ground state.", "r²SCAN can give a metal moments that are too large, or that the real one lacks, and can choose the wrong order."], "structure": {"cell": {"a": 4.439, "b": 15.83, "c": 4.44}, "sites": [["Ti", "4c", 0, 0.0589, 0.25], ["Ti", "4c", 0, 0.2499, 0.25], ["Ti", "4c", 0, 0.4406, 0.25], ["Mo", "4c", 0, 0.8499, 0.25], ["Ir", "4c", 0, 0.6501, 0.25]], "relaxed_in": "r²SCAN", "starting_structure": "a calculated one from the Alexandria database"}, "values": {"plasma_frequency_eV": 2.83, "rms_fermi_velocity_1e5_m_per_s": 3.73, "resistivity_times_mean_free_path_1e-16_ohm_m2": 24.0, "lowest_plasma_frequency_eV": 2.14, "highest_plasma_frequency_eV": 3.16, "resistivity_times_mean_free_path_along_best_axis_1e-16_ohm_m2": 18.9, "resistivity_times_mean_free_path_along_worst_axis_1e-16_ohm_m2": 48.8}, "ground_state": {"method": "r²SCAN", "program": "dft", "energy_above_hull_meV_per_atom": 0, "magnetic_order": "antiferromagnetic"}, "notes_on_the_results": {"notes": ["The plasma frequency is 3.16 eV along a, 3.07 along c and 2.14 along b, with a root mean square of 2.83. On their own k-mesh, these sums have 0.34 states per eV and atom at the Fermi level.", "The resistivity times λ is 18.9 × 10⁻¹⁶ Ω m² along a, 19.3 along c and 48.8 along b, with a harmonic mean of 24.0."]}, "run_times": {"this_property": ["r²SCAN single point with band energies, 9 runs (20 atoms, 288 k-points, spin-polarised): from 55 s (bands at 66 k-points) to 2.6 min (bands at 320 k-points) on 16 vCPUs (AMD EPYC), summing to 15 min.", "BoltzTraP2, band interpolation and Boltzmann transport, 4 runs (20 atoms, 32 bands): from 5 s (66 irreducible k-points) to 11 s (814 irreducible k-points) on 4 vCPUs (AMD EPYC), summing to 31 s.", "Together these used 4.1 vCPU-hours."]}}